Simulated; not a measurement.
{"formula": "La4PdGe2", "space_group": "I-42d", "property": "orbital make-up of the electronic states", "method": {"name": "r²SCAN, with Löwdin's projections of the states", "program": "our DFT code", "known_error": "In our tests on 61 crystals, our DFT code and VASP agreed within 0.05 eV on a centre and 1 point on a share nine times in ten, but another choice of orbitals often changes a share by 10 to 60% of itself, and typically moves a centre by 0.1 eV, or by 0.3 for an early metal's d and 0.7 for a metal's p."}, "notes": ["Our DFT code projects the states on free atoms' orbitals, made orthogonal by Löwdin's method, and our own script averages over energy, so counts and shares are approximate.", "A shell's centre is the mean energy of the middle 80% of its filled states, over all its element's atoms, and its marks are the means around their 10% and 90% points. Its count includes its share of the bonds, so a formally empty shell has one too.", "Energies are from the Fermi level, and states are counted down to −12 eV, or −17 for La 5d, Ge 4s and Ge 4p. A shell may have gaps between its marks, so its centre is a mean and needn't be a level. Weight in a distant band can pull a mark far out, and the centre too.", "Densities of states are of both spins, and are converged to about 5%, except beside narrow peaks and in dips. Those at the Fermi level are averaged over about 0.1 eV, so beside a steep edge they take in its tail.", "The rest of the states lies in shells that aren't named, such as most elements' outer s, or in no orbital, as between the atoms. Most metals' empty p shells aren't projected on, so their neighbours' counts and shares take in part of that weight.", "The d shell of La is wide enough to take in part of the neighbours' states, so its weight in the filled states and at the Fermi level can be too high.", "The f shell of La is empty in the free atom, so its count is mixed in from other states, and its weight in the filled states and at the Fermi level depends much on the projection."], "values": {"filled_shells": {"La 5d": {"electrons_per_atom": 2.0, "centre_eV": -1.82, "lower_mark_eV": -5.4, "upper_mark_eV": -0.3}, "La 4f": {"electrons_per_atom": 0.2, "centre_eV": -1.51, "lower_mark_eV": -4.0, "upper_mark_eV": -0.3}, "Pd 4d": {"electrons_per_atom": 9.2, "centre_eV": -3.41, "lower_mark_eV": -3.7, "upper_mark_eV": -2.9}, "Ge 4s": {"electrons_per_atom": 1.4, "centre_eV": -7.79, "lower_mark_eV": -8.1, "upper_mark_eV": -7.2}, "Ge 4p": {"electrons_per_atom": 3.0, "centre_eV": -1.57, "lower_mark_eV": -2.7, "upper_mark_eV": -0.8}}, "states_at_the_fermi_level_per_eV_per_atom": 0.84, "mean_states_per_eV_per_atom_in_ranges_from_the_fermi_level": {"−1.5 to 0 eV": 0.72, "−0.3 to 0 eV": 0.66, "0 to 0.3 eV": 0.91, "0 to 1.5 eV": 1.05}, "shares_at_the_fermi_level_percent": {"La 5d": 72, "Ge 4p": 7, "La 4f": 5, "Pd 4d": 2, "Ge 4s": 1, "the rest": 13}, "states_at_the_fermi_level_per_eV_per_atom_of_its_element": {"La 5d": 1.06, "La 4f": 0.08, "Pd 4d": 0.11, "Ge 4s": 0.017, "Ge 4p": 0.22}}, "structure": {"cell": {"a": 9.144, "c": 9.699}, "sites": [["La", "16e", 0.0693, 0.1913, 0.3153], ["Pd", "4a", 0, 0, 0], ["Ge", "8d", 0.3813, 0.25, 0.125]], "relaxed_in": "r²SCAN", "starting_structure": "a calculated one from the Alexandria database"}, "ground_state": {"method": "r²SCAN", "program": "our DFT code", "energy_above_hull_meV_per_atom": 56, "magnetic_order": "none"}, "notes_on_the_results": {"notes": ["Within 1.5 eV of the Fermi level the density of states, per eV and atom and averaged over about 0.1 eV, is highest (1.48) at the upper end of that range. Within 1.5 eV of the Fermi level it is lowest (0.23) at −0.45 eV."]}, "run_times": {"this_property": ["Our DFT code, r²SCAN single point with density of states (14 atoms, 6×6×6 k-mesh, 10×10×10 k-mesh for the density of states): 2.0 min on 16 vCPUs (Intel Xeon)."]}}